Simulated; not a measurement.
{"formula": "Y6MgFe2", "space_group": "Immm", "property": "electric field gradients and quadrupole couplings", "method": {"name": "r²SCAN", "program": "dft", "known_error": "In our tests on 74 crystals, none a known magnet or with a U, 83 quadrupole couplings lay typically 10% from the measured ones, but small ones can be far off, and in four salts with nearly degenerate d orbitals Fe's Mössbauer splittings were mostly 1.6 to 3 times too large."}, "notes": ["The gradients are for atoms at rest. Vzz is the tensor's principal value of largest size. A coupling is the size of eQVzz/h, for the isotope's tabulated quadrupole moment Q (Stone, IAEA, INDC(NDS)-0833, 2021). A site's number counts its element's sites in the structure's order.", "The gradients are those of the magnetic state, whose order, uneven filling of the orbitals or slight distortion can give a site a gradient or an asymmetry that the structure's symmetry forbids. Where it makes a site's atoms differ, the largest is given. An NQR line leaves out the hyperfine field of that order, which would split it.", "The remaining notes are on the crystal's structure and ground state.", "r²SCAN puts the magnetic metals Cr, Fe and Co too low in energy beside many of their compounds, so one that has been made can seem unstable, most of all where that element is among its competing phases.", "r²SCAN can give a metal moments that are too large, or that the real one lacks, and can choose the wrong order."], "caution": "Some of these results are doubtful; see the notes after them.", "structure": {"cell": {"a": 9.674, "b": 9.699, "c": 10.309}, "sites": [["Y", "8l", 0, 0.2092, 0.2314], ["Y", "8m", 0.2964, 0, 0.3112], ["Y", "8n", 0.2871, 0.1864, 0], ["Mg", "2a", 0, 0, 0], ["Mg", "2c", 0.5, 0.5, 0], ["Fe", "4g", 0, 0.3786, 0], ["Fe", "4j", 0.5, 0, 0.1081]], "relaxed_in": "r²SCAN", "starting_structure": "a guess, made by putting other elements into a known structure and scaling its cell"}, "values": {"sites": {"Y1": {"Vzz_1e21_V_per_m2": -3.35, "asymmetry": 0.71}, "Y2": {"Vzz_1e21_V_per_m2": -3.9, "asymmetry": 0.25}, "Y3": {"Vzz_1e21_V_per_m2": -6.17, "asymmetry": 0.13}, "Mg1": {"Vzz_1e21_V_per_m2": -0.81, "asymmetry": 0.35, "Vzz_axis": "along a", "isotope": "25Mg", "quadrupole_coupling_size_MHz": 3.9, "highest_NQR_line_MHz": 1.14}, "Mg2": {"Vzz_1e21_V_per_m2": -0.29, "asymmetry": 0.98, "isotope": "25Mg", "quadrupole_coupling_size_MHz": 1.39, "highest_NQR_line_MHz": 0.368}, "Fe1": {"Vzz_1e21_V_per_m2": 4.74, "asymmetry": 0.61}, "Fe2": {"Vzz_1e21_V_per_m2": -2.27, "asymmetry": 0.18}}}, "ground_state": {"method": "r²SCAN", "program": "dft", "energy_above_hull_meV_per_atom": 58, "magnetic_order": "ferromagnetic"}, "notes_on_the_results": {"notes": ["At Y1, Y2, Y3, Fe1 and Fe2, a coarser mesh of k-points may change the gradient by up to a quarter, or by 0.04 × 10²¹ V/m² where it is small.", "Where the asymmetry is near 1, Vzz's sign and axis say little.", "The remaining notes are on the crystal's structure and ground state.", "The crystal's relaxation moved far from the starting structure."]}, "run_times": {"this_property": ["r²SCAN single point with electric field gradients, 2 runs (18 atoms, spin-polarised): 1.7 min (192 k-points) and 4.1 min (500 k-points) on 16 vCPUs (Intel Xeon)."]}}